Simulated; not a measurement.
{"formula": "Tl2BiScTe4", "space_group": "P2/m", "property": "electric field gradients and quadrupole couplings", "method": {"name": "r²SCAN+rVV10", "program": "dft", "known_error": "In our tests on 74 crystals, 83 quadrupole couplings of various elements lay typically 10% from the measured ones, and within 25% four times in five, though small ones can be far off."}, "notes": ["The gradients are for atoms at rest. Vzz is the tensor's principal value of largest size. A coupling is the size of eQVzz/h, for the isotope's tabulated quadrupole moment Q (Stone, IAEA, INDC(NDS)-0833, 2021, and for Bi arXiv:2503.19488). A site's number counts its element's sites in the structure's order. The gradients are calculated with harder PAW data than usual, which can change the gradients at elements other than Bi by about a tenth.", "Spin–orbit coupling is left out, which can move the gradients at and beside Tl, Bi and Te. In our tests it moved some heavy elements' by next to nothing, and Bi's in Bi₂Se₃ by over half.", "The remaining notes are on the crystal's structure and ground state.", "Without spin–orbit coupling, the gap in r²SCAN+rVV10 of a compound of Pb, Bi or Po can be far wider than the real one, as it is in PbTe and Bi₂Te₃.", "With spin–orbit coupling a gap in r²SCAN+rVV10 is usually too narrow, so it needn't be nearer the real one than the gap without."], "values": {"sites": {"Tl1": {"Vzz_1e21_V_per_m2": -3.48, "asymmetry": 0.06}, "Tl2": {"Vzz_1e21_V_per_m2": -5.31, "asymmetry": 0.15}, "Bi": {"Vzz_1e21_V_per_m2": 6.74, "asymmetry": 0.51, "Vzz_axis": "at 42° to its shortest bond (to Te)", "isotope": "209Bi", "quadrupole_coupling_size_MHz": 68.8, "highest_NQR_line_MHz": 11.2}, "Sc": {"Vzz_1e21_V_per_m2": -0.34, "asymmetry": 0.52, "isotope": "45Sc", "quadrupole_coupling_size_MHz": 1.78, "highest_NQR_line_MHz": 0.372}, "Te1": {"Vzz_1e21_V_per_m2": -18.9, "asymmetry": 0.17}, "Te2": {"Vzz_1e21_V_per_m2": 18.9, "asymmetry": 0.04}}}, "structure": {"cell": {"a": 7.632, "b": 4.368, "c": 8.323, "beta": 107.47}, "sites": [["Tl", "1a", 0, 0, 0], ["Tl", "1e", 0.5, 0.5, 0], ["Bi", "1f", 0, 0.5, 0.5], ["Sc", "1g", 0.5, 0, 0.5], ["Te", "2m", 0.2549, 0, 0.7171], ["Te", "2n", 0.2774, 0.5, 0.2913]], "relaxed_in": "r²SCAN+rVV10", "starting_structure": "a calculated one from the Alexandria database"}, "ground_state": {"method": "r²SCAN+rVV10", "program": "dft", "energy_above_hull_meV_per_atom": 9, "magnetic_order": "none"}, "notes_on_the_results": {"notes": ["By Löwdin's projections, Bi's p orbital along the axis of Vzz holds 0.83 electrons, and the two across it 0.86 each on average. These counts move charge from anions to cations, so they compare only between sites with like neighbours, and to about 0.03 electron. In our tests an imbalance of under 0.2 electron followed the gradient poorly.", "The remaining notes are on the crystal's structure and ground state.", "Spin–orbit coupling takes the ground state's density of states at the Fermi level from 0.00 to 0.03 per eV per atom."]}, "run_times": {"this_property": ["r²SCAN+rVV10 single point with electric field gradients (8 atoms, 144 k-points, 800 eV cutoff): 71 s on 4 vCPUs (Intel Xeon).", "r²SCAN+rVV10 single point (8 atoms, 144 k-points): 30 s on 4 vCPUs (Intel Xeon).", "Together these used 6.7 vCPU-minutes."]}}